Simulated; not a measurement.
{"formula": "Ni3Al", "space_group": "Pm-3m", "property": "the elastic constants, and the bulk, shear and Young's moduli", "method": {"name": "small strains, starting from the crystal as relaxed in BEEF-vdW", "program": "VASP 6.6.1", "run_in": "BEEF-vdW", "as_run": ["VASP strained the relaxed crystal, in BEEF-vdW."], "in_general": "The cell is strained slightly along each independent direction, its atoms are relaxed, and the elastic constants are read from the stresses, in the ground state's own method and magnetic order. The moduli are Hill's means for a dense polycrystal at 0 K. They say how a perfect crystal gives at first, and nothing of when it yields or breaks. Our DFT code, VASP or ABINIT gives the forces and stresses, and our own scripts fit the constants to them. Outside our DFT code they also relax the atoms, and they correct VASP's stress for its cutoff."}, "notes": ["VASP strained the relaxed crystal, in BEEF-vdW."], "values": {"bulk_modulus_in_GPa": 173, "shear_modulus_in_GPa": 84, "Young's_modulus_in_GPa": 217}, "structure": {"cell": {"a": 3.586}, "sites": [["Ni", "3c", 0, 0.5, 0.5], ["Al", "1a", 0, 0, 0]], "relaxed_in": "BEEF-vdW", "starting_structure": "a calculated one from the Materials Project"}, "notes_on_the_results": {"notes": ["Elastic constants in GPa (atoms relaxed under strains of about 2%): C₁₁ = 234, C₁₂ = 143, C₄₄ = 126.", "A polycrystal, by Hill's mean: bulk modulus 173 GPa, shear modulus 83.9 GPa, Young's modulus 217 GPa, Poisson's ratio 0.29."]}, "run_times": {"this_calculation": ["The learned potential PET-OMat, finite-difference Hessian to precondition DFT's relaxation, 3 runs (4 atoms): 1 s each on 4 vCPUs (AMD EPYC), summing to 3 s.", "VASP, BEEF-vdW relaxation in a fixed cell for the elastic constants, 3 runs (4 atoms, 21×21×21 k-mesh, spin-polarised, 1 step): 3.1 to 17 min each on 16 vCPUs (AMD EPYC), summing to 31 min.", "Together these used 8.4 vCPU-hours."]}}